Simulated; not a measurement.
{"formula": "Sr2RhPd3As4", "space_group": "P-4m2", "property": "optical response and colour of a metal", "method": {"name": "r²SCAN", "program": "dft", "known_error": "In our tests on 21 metals, its reflectance near 633 nm missed the measured one by 4 percentage points in the median, but by 19 to 28 in copper, TiN and AuAl₂, and in an earlier test by 38 in VN."}, "notes": ["The spectrum is that of independent particles, without local fields or spin–orbit coupling. The free electrons' damping isn't calculated, but taken as 0.1 eV. The transitions between bands are smeared by 0.1 eV, and their lifetimes, which would smooth peaks and dips, are left out.", "A reflectance is a flat surface's at normal incidence, and the colour is that of its mirror reflection in daylight. They and ε are means over polarisations. The film is free-standing and has that mean ε, and the sunlight is AM1.5G. The sphere is far smaller than the wavelength, and a value for a range is a mean over photon energy. The dip is the lowest clear local minimum from 390 to 750 nm, and its place is only rough.", "The lowest plasmon is taken as the first energy at which ε₁ rises through zero with an ε₂ under 2, or under 5 if that zero is sharp. The strongest peak of energy loss can lie far higher. Over 8 eV ε₁ often grazes zero, so the plasmon can be many eV wide, and another zero could have counted. Its energy hasn't been tested against measurement."], "values": {"unscreened_plasma_energy_of_free_electrons_eV": 4.0, "least_unscreened_plasma_energy_over_polarisations_eV": 1.67, "polarisation_of_plasmon_and_onset": "across c", "lowest_plasmon_eV": 14.84, "interband_onset_eV": null, "reflectance_percent": {"450 nm": 33, "550 nm": 49, "633 nm": 57, "650 nm": 58}, "permittivity_at_633_nm": {"ε1": -5.4, "ε2": 9.5}, "dip_in_reflectance": {"wavelength_nm": 400, "reflectance_percent": 27}, "interband_ε2": {"0.5 eV": 60, "0.75 eV": 37, "1 eV": 28, "1.25 eV": 22, "1.5 eV": 20, "2 eV": 9.0, "3 eV": 5.7, "5 eV": 6.8}, "plasmonic_quality_−ε1/ε2_at_633_nm": 0.57, "colour_CIELAB": {"L*": 75, "a*": 1, "b*": 18, "C*": 18}, "sunlight_absorbed_by_an_opaque_piece_percent": 41, "daylight_through_a_10_nm_film_percent": 46, "width_of_hyperbolic_range_eV": 0.0, "absorption_of_a_small_sphere_in_water_um2_per_um3": {"400 to 700 nm": 30, "700 to 1350 nm": 6.0}, "mean_interband_ε2_from_800_to_2500_nm": 31}, "structure": {"cell": {"a": 4.432, "c": 10.047}, "sites": [["Sr", "2g", 0, 0.5, 0.2537], ["Rh", "1a", 0, 0, 0], ["Pd", "1b", 0.5, 0.5, 0], ["Pd", "2g", 0, 0.5, 0.6241], ["As", "1c", 0.5, 0.5, 0.5], ["As", "1d", 0, 0, 0.5], ["As", "2g", 0, 0.5, 0.8763]], "relaxed_in": "r²SCAN", "starting_structure": "a calculated one from the Alexandria database"}, "ground_state": {"method": "r²SCAN", "program": "dft", "energy_above_hull_meV_per_atom": 55, "magnetic_order": "none"}, "notes_on_the_results": {"notes": ["The free electrons' plasma energy is 4.00 eV (4.8 across c and 1.7 along c). The plasmon is given for light polarised across c, where the crystal conducts best. That polarisation's ε₁ first rises through zero at 2.57 eV, but with an ε₂ of 5.5 that is too damped to count as a plasmon. The lowest zero that is sharp, or has little loss, is the plasmon at 14.84 eV.", "Up to 8 eV, the mean ε₂ of the transitions between bands has a local peak of 7.1 at 3.6 eV. For light polarised across c, the ε₂ of the transitions between bands is already over 1 at 0.3 eV, the lowest energy that is looked at, so no onset is given. A clear window, in which it stays under 1 just above the plasmon, is looked for only where the plasmon lies under 5 eV.", "Between 0.5 and 5 eV, a small sphere of it in water absorbs with its most prominent peak at 2.47 eV, where its cross-section for each volume is 39 μm² per μm³ and ε is −1.3 + 5.6i for the polarisation that absorbs most. By 5 eV that cross-section has risen further, to 50. The sphere's plasmon needs ε₁ near −3.5 and a small ε₂.", "From 0.3 eV, the lowest energy that is looked at, to 0.87 eV, ε₁ is negative for one polarisation and positive for another, and that is the widest of several such stretches. But to count as hyperbolic it has to be larger in size than ε₂ in both, and no such range is 0.05 eV wide. Within that stretch it comes nearest at 0.64 eV, where ε is −69 + 47i across c and 22 + 46i along c."]}, "run_times": {"this_property": ["r²SCAN single point with independent-particle optics (10 atoms, 294 k-points, 147-point k-mesh for the optics, 166 bands, k·p interpolation between the k-points): 1.8 min on 4 vCPUs (AMD EPYC)."]}}